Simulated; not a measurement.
{"formula": "K2TiTeSe2", "space_group": "Cmcm", "property": "relaxed structure and formation energy", "method": {"name": "r²SCAN+rVV10", "program": "dft"}, "notes": ["A learned potential took the relaxation's first steps, and DFT finished it. No distortion of lower symmetry was looked for, except any that an order of spins or orbitals brings, so the crystal may be unstable against one.", "The values with spin–orbit coupling rest on a further run, with no atom moved. All the others leave it out.", "The hull is built from a list of measured and predicted phases of these elements, in the same method. Most of those were relaxed by a learned potential and then loosely by DFT, which in a few left the potential's cell as it was.", "In our tests the cohesive energies of 22 transition metals missed by 0.4 eV per atom on average, and a compound carries its elements' errors in proportion.", "Without spin–orbit coupling, a narrow gap in r²SCAN+rVV10 of a compound of Sb, Te, Hg or Tl can be too wide as well as too narrow."], "structure": {"cell": {"a": 11.801, "b": 9.223, "c": 6.783}, "sites": [["K", "8g", 0.1634, 0.1842, 0.25], ["Ti", "4c", 0, 0.5761, 0.25], ["Te", "4c", 0, 0.855, 0.25], ["Se", "8e", 0.3542, 0, 0]], "relaxed_in": "r²SCAN+rVV10", "before_relaxation": {"source": "a calculated one from the Open Quantum Materials Database", "space_group": "C2/c", "cell": {"a": 12.258, "b": 9.264, "c": 6.833, "beta": 91.36}, "sites": [["K", "8f", 0.1638, 0.1825, 0.239], ["Ti", "4e", 0, 0.5764, 0.25], ["Te", "4e", 0, 0.855, 0.25], ["Se", "8f", 0.1414, 0.4938, 0.4996]]}}, "values": {"formation_energy_eV_per_atom": -1.345, "energy_above_hull_meV_per_atom": 0, "cohesive_energy_eV_per_atom": 3.79, "band_gap_eV": 0.79, "gap_is_direct": true, "least_direct_gap_eV": 0.79, "density_g_per_cm3": 3.7, "volume_Å3_per_atom": 30.76, "magnetic_order": "none", "formation_energy_with_spin_orbit_eV_per_atom": -1.343, "band_gap_with_spin_orbit_eV": 0.75, "least_direct_gap_with_spin_orbit_eV": 0.75, "dimensions_of_bonding": 3, "is_polar": false, "nearest_neighbours_Å": {"Ti–Se": 2.52, "Ti–Te": 2.57, "K–Se": 3.29}, "neighbours": {"K": "4 Se (2 at 3.29 and 2 at 3.38 Å), 4 Te (1 at 3.60, 2 at 3.92 and 1 at 4.27 Å), 3 K (1 at 3.86 and 2 at 4.14 Å) and 2 Ti at 4.10 Å", "Ti": "4 Se at 2.52 Å and 1 Te at 2.57 Å [TiSe₄Te square pyramid]", "Te": "1 Ti at 2.57 Å and 8 K (2 at 3.60, 4 at 3.92 and 2 at 4.27 Å)", "Se": "2 Ti at 2.52 Å (94° apart) and 4 K (2 at 3.29 and 2 at 3.38 Å)"}, "shortest_distances_of_other_pairs_Å": {"Ti–Ti": 3.67}, "lowest_mixture_of_other_formulas": [{"formula": "K4TiTe2Se2", "space_group": "Pnma", "share_of_atoms": 0.643, "formation_energy_eV_per_atom": -1.34, "structure_is_by_analogy": true}, {"formula": "KTi3Se6", "space_group": "R-3", "share_of_atoms": 0.318, "formation_energy_eV_per_atom": -1.394, "structure_is_from": "our own calculations"}, {"formula": "K2Te3", "space_group": "Pnma", "share_of_atoms": 0.04, "formation_energy_eV_per_atom": -0.858, "structure_is_from": "the Materials Project"}], "energy_above_that_mixture_meV_per_atom": -7}, "notes_on_the_results": {"notes": ["The crystal's relaxation began in space group C2/c with 12 atoms in the primitive cell, and ended within 0.03 Å of the higher symmetry of space group Cmcm.", "Through its 1 Te and 4 Se, Ti shares edges with 2 Ti. That count leaves out K.", "The formation energy is relative to bcc K, ω-Ti (lower in r²SCAN+rVV10 than its usual form), trigonal Te and trigonal Se.", "No other structure of this formula was found to lie lower.", "No moments survive from a start with parallel spins.", "The band gap is direct, at the zone-boundary point k = (1, 0, 0). Here k is in the reciprocal axes of the conventional cell."], "on_the_method": {"known_error": "On compounds with a large volume per atom in our tests, it missed measured formation enthalpies by 0.06 eV per atom and volumes by 1.7% on average. Its competing phases and elements may have used any of our builds. Put on one zero, their energies agreed within 0.13 meV per atom in nine of ten, but about one magnetic run in fifty ended in another state."}}, "run_times": {"relaxation_and_ground_state": ["The learned potential PET-MAD, first guess at the structure, which DFT may not use (12 atoms): 11 s on 4 vCPUs (Intel Xeon).", "r²SCAN+rVV10 single point, 3 runs (12 atoms): from 12 s (36 k-points) to 19 s (24 k-points, spin-polarised) on 4 vCPUs, summing to 46 s.", "r²SCAN+rVV10 relaxation (12 atoms, 60 k-points, 7 steps): 16 s on 16 vCPUs (AMD EPYC).", "r²SCAN+rVV10 relaxation (12 atoms, 96 k-points, 2 steps): 14 s on 4 vCPUs (AMD EPYC 9R45).", "r²SCAN+rVV10 single point with band energies, 2 runs (12 atoms, 72 k-points): 9 s (bands at 5 k-points) and 44 s (bands at 89 k-points) on 4 vCPUs.", "r²SCAN+rVV10+SOC single point with band energies (12 atoms, 36 k-points, bands at 11 k-points): 3 s on one H100 GPU.", "Together these used 13 vCPU-minutes and 3 s of an H100."]}}